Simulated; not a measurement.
{"formula": "Ga4AsP3", "space_group": "P-43m", "property": "pair of antisites", "of": {"defect": "As and Ga on each other's sites", "charge": 0}, "method": {"name": "r²SCAN supercell, relaxed in a fixed cell", "program": "dft", "known_error": "It wasn't checked against measurement; in seven tests a larger cell changed it by up to 0.34 eV, and may change it by more where the two atoms aren't neighbours or leave their sites."}, "notes": ["Two nearby atoms of unlike elements, from among As and Ga, were exchanged in a supercell of 64 atoms that repeats every 11.0 Å, and all atoms were relaxed in the fixed cell.", "Only the neutral defect was calculated, though in a crystal with a gap a charged one may cost less.", "The remaining notes are on the crystal's structure and ground state.", "The gap in r²SCAN is typically 20 to 30% too narrow, by our tests."], "values": {"energy_to_exchange_two_nearby_atoms_eV": 3.06}, "structure": {"cell": {"a": 5.505}, "sites": [["Ga", "4e", 0.2542, 0.2542, 0.2542], ["As", "1a", 0, 0, 0], ["P", "3c", 0, 0.5, 0.5]], "relaxed_in": "r²SCAN", "starting_structure": "an ordered model of a disordered alloy, made by putting other elements into a structure from the Materials Project or the Crystallography Open Database and relaxing it with the learned potential PET-OMat"}, "ground_state": {"method": "r²SCAN", "program": "dft", "energy_above_hull_meV_per_atom": 6, "magnetic_order": "none"}, "notes_on_the_results": {"notes": ["The pair is As–Ga (2.42 Å), whose exchange takes 3.06 eV.", "The mean distance to the atoms that were nearest to each site goes from 2.42 to 2.38 Å with Ga on As's site (1 As and 3 Ga) and from 2.38 to 2.40 Å with As on Ga's site (1 Ga and 3 P).", "The crystal's gap in r²SCAN is 1.57 eV, and the swap leaves no level deep in it, and no free electrons or holes. Its empty levels lie down to about 0.2 eV under the conduction band, and its filled levels lie up to about 0.2 eV above the valence band.", "A learned potential (PET-OMat) gave DFT its first guess, and found no other low minimum by pushing the atoms around this pair, leaving aside any in which it goes back."]}, "run_times": {"this_property": ["The learned potential PET-OMat, relaxations of a supercell with an antisite pair (64 atoms, 1 defect position): 27 s on 16 vCPUs (AMD EPYC).", "r²SCAN relaxation in a fixed cell, 2 runs (64 atoms, 4 k-points): 14 s (4 steps) and 16 s (5 steps) on 16 vCPUs (AMD EPYC).", "r²SCAN single point, 3 runs (64 atoms): from 15 s (4 k-points, spin-polarised) to 28 s (3×3×3 k-mesh) on 16 vCPUs (AMD EPYC), summing to 60 s.", "r²SCAN single point, 2 runs (8 atoms): 5 s (32 k-points) and 9 s (6×6×6 k-mesh) on 4 vCPUs.", "Together these used 32 vCPU-minutes.", "Its runs, timed or not, include those on the perfect crystal."]}}